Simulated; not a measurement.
{"formula": "VAs", "space_group": "Cmcm", "property": "Bader charges", "method": {"name": "r²SCAN, with Bader's analysis of the density", "program": "our DFT code", "known_error": "In our tests on over 100 crystals, our DFT code's and VASP's mean charges of an element differed by 0.01 e in the median, and by about 0.3 e at most, in perchlorates, where our DFT code's match a calculation with all the electrons."}, "notes": ["Sites are numbered by element in the order of the structure's list, and are given only where an element's atoms differ by 0.05 e or more.", "A Bader charge is not an oxidation state: in a salt it's usually smaller, and in an alloy it also counts how the atoms share the space.", "Our own script averages the atoms' charges, and gives any maximum of the density on a bond between two like atoms of a non-metal or metalloid to those atoms.", "Electrons between the atoms, as in an electride, count as an atom's unless the density has a maximum there.", "The remaining notes are on the crystal's structure and ground state.", "r²SCAN can give a metal moments that are too large, or that the real one lacks, and can choose the wrong order."], "values": {"mean_charges_e": {"V": 0.99, "As": -0.99}, "charges_of_unlike_sites_e": {"V1": 0.93, "V2": 1.02, "As1": -1.26, "As2": -0.85}, "mean_basin_volumes_Å3": {"V": 10.7, "As": 18.9}}, "structure": {"cell": {"a": 3.324, "b": 8.936, "c": 11.975}, "sites": [["V", "4c", 0, 0.1228, 0.25], ["V", "8f", 0, 0.4282, 0.1091], ["As", "4c", 0, 0.8327, 0.25], ["As", "8f", 0, 0.1416, 0.0466]], "relaxed_in": "r²SCAN", "starting_structure": "a calculated one from the Alexandria database"}, "ground_state": {"method": "r²SCAN", "program": "our DFT code", "energy_above_hull_meV_per_atom": 128, "magnetic_order": "antiferromagnetic"}, "notes_on_the_results": {"notes": ["The remaining notes are on the crystal's structure and ground state.", "The crystal lies 128 meV per atom above another structure of this formula, one from the Materials Project in space group Cmcm too but 10% larger in volume."]}, "run_times": {"this_property": ["Our DFT code, r²SCAN single point with Bader charges (12 atoms, 480 k-points, spin-polarised): 3.0 min on 16 vCPUs (Intel Xeon)."]}}